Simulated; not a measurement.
{"formula": "Al2TeS2", "space_group": "I4_1md", "property": "relaxed structure and formation energy", "method": {"name": "r²SCAN+rVV10", "program": "dft", "known_error": "On compounds with a large volume per atom in our tests, it missed measured formation enthalpies by 0.06 eV per atom and volumes by 1.7% on average. Its competing phases and elements may have used any of our builds. Put on one zero, their energies agreed within 0.13 meV per atom in nine of ten, but about one magnetic run in fifty ended in another state."}, "notes": ["A learned potential took the relaxation's first steps, and DFT finished it. No distortion of lower symmetry was looked for, except any that an order of spins or orbitals brings, so the crystal may be unstable against one.", "The values with spin–orbit coupling rest on a further run, with no atom moved. All the others leave it out.", "The hull is built from a list of measured and predicted phases of these elements, in the same method. Most of those were relaxed by a learned potential and then loosely by DFT, which in a few left the potential's cell as it was.", "The formation energy is relative to fcc Al, trigonal Te and orthorhombic S₈.", "Our list of phases has no other structure of this formula, so none was compared.", "The gap in r²SCAN+rVV10 is typically 20 to 30% too narrow, by our tests."], "structure": {"cell": {"a": 7.061, "c": 10.098}, "sites": [["Al", "8b", 0, 0.2178, 0], ["Te", "4a", 0, 0, 0.5903], ["S", "8b", 0, 0.2592, 0.2234]], "relaxed_in": "r²SCAN+rVV10", "before_relaxation": {"source": "a calculated one, made by putting other elements into a structure from the Materials Project or the Crystallography Open Database and relaxing it with the learned potential PET-OMat", "space_group": "I4_1md", "cell": {"a": 7.159, "c": 10.271}, "sites": [["Al", "8b", 0, 0.2179, 0], ["Te", "4a", 0, 0, 0.5935], ["S", "8b", 0, 0.2618, 0.2216]]}}, "values": {"formation_energy_eV_per_atom": -1.023, "energy_above_hull_meV_per_atom": 0, "cohesive_energy_eV_per_atom": 4.25, "band_gap_eV": 3.08, "gap_is_direct": false, "least_direct_gap_eV": 3.21, "density_g_per_cm3": 3.24, "volume_Å3_per_atom": 25.17, "magnetic_order": "none", "formation_energy_with_spin_orbit_eV_per_atom": -1.02, "band_gap_with_spin_orbit_eV": 3.02, "least_direct_gap_with_spin_orbit_eV": 3.06, "dimensions_of_bonding": 3, "is_polar": true, "nearest_neighbours_Å": {"Al–S": 2.27, "Al–Te": 2.56}, "neighbours": {"Al": "3 S (1 at 2.27 and 2 at 2.31 Å) and 1 Te at 2.56 Å [AlS₃Te tetrahedron, angles 95 to 122°]", "Te": "2 Al at 2.56 Å (102° apart)", "S": "3 Al (1 at 2.27 and 2 at 2.31 Å)"}, "shortest_distances_of_other_pairs_Å": {"Al–Al": 3.08}, "lowest_mixture_of_other_formulas": [{"formula": "Al2S3", "space_group": "I4_1/amd", "share_of_atoms": 0.667, "formation_energy_eV_per_atom": -1.26, "structure_is_from": "the Materials Project"}, {"formula": "Al2Te3", "space_group": "P2_1/c", "share_of_atoms": 0.333, "formation_energy_eV_per_atom": -0.526, "structure_is_from": "the Materials Project"}], "energy_above_that_mixture_meV_per_atom": -8}, "notes_on_the_results": {"notes": ["Through its 1 Te and 3 S, Al shares an edge with 1 Al, and corners with 5 Al (Al–S/Te–Al 102°).", "The relaxed crystal is itself among the listed phases, one built by analogy with a form of Ga₂TeS₂.", "No moments survive from a start with parallel spins.", "The band gap is indirect, from a point near k = (0.36, 0.36, 0) to Γ. The least direct gap lies at Γ. Here k is in the reciprocal axes of the conventional cell."]}, "run_times": {"relaxation_and_ground_state": ["r²SCAN+rVV10 single point, 3 runs (10 atoms): from 7 s (3×3×3 k-mesh) to 13 s (144 k-points) on 4 vCPUs (AMD EPYC), summing to 33 s.", "r²SCAN+rVV10 relaxation (10 atoms, 75 k-points, 6 steps): 25 s on 4 vCPUs (AMD EPYC).", "r²SCAN+rVV10 single point with band energies, 3 runs (10 atoms, 75 k-points): from 13 s (bands at 36 k-points) to 19 s (bands at 43 k-points) on 4 vCPUs (AMD EPYC), summing to 45 s.", "r²SCAN+rVV10+SOC single point with band energies (10 atoms, 3×3×3 k-mesh, bands at 10 k-points): 8 s on 16 vCPUs (AMD EPYC).", "Together these used 9.0 vCPU-minutes."]}}